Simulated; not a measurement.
{"formula": "Sr3Cr2ZrO9", "space_group": "C2", "property": "relaxed structure and formation energy", "method": {"name": "r²SCAN+U (U = 1 eV on Cr)", "program": "dft", "known_error": "On oxides and halides with a U in our tests, it missed measured formation enthalpies by 0.03 eV per atom and volumes by 1% on average. Its competing phases and elements may have used any of our builds. Put on one zero, their energies agreed within 0.13 meV per atom in nine of ten, but about one magnetic run in fifty ended in another state."}, "notes": ["A learned potential took the relaxation's first steps, and DFT finished it. No distortion of lower symmetry was looked for, except any that an order of spins or orbitals brings, so the crystal may be unstable against one.", "The hull is built from a list of measured and predicted phases of these elements, in the same method. Most of those were relaxed by a learned potential and then loosely by DFT, which in a few left the potential's cell as it was.", "The energies of the metals with a U, and of O₂, F₂ and Cl₂, each have a shift that is fitted to measured formation enthalpies.", "A label such as Sr1 counts that element's sites, in the structure's order.", "Our list of phases has no other structure of this formula, so none was compared.", "Its gap is called direct or indirect in the zone of the magnetic cell, which is twice as large as the crystal's primitive cell and folds its bands.", "r²SCAN+U can choose the wrong magnetic order, or give one to a crystal that really has none.", "With a U, an order of the d orbitals can distort a crystal far more than it really does."], "caution": "Some of these results are doubtful; see the notes after them.", "structure": {"cell": {"a": 9.55, "b": 5.575, "c": 6.814, "beta": 90.83}, "sites": [["Sr", "2a", 0, 0, 0], ["Sr", "4c", 0.1679, 0.4989, 0.6769], ["Cr", "4c", 0.165, 0.4966, 0.1582], ["Zr", "2b", 0, 0.9994, 0.5], ["O", "2a", 0, 0.5065, 0], ["O", "4c", 0.0832, 0.2541, 0.32], ["O", "4c", 0.0843, 0.7364, 0.3225], ["O", "4c", 0.1781, 0.0008, 0.6751], ["O", "4c", 0.2484, 0.262, 0.0014]], "relaxed_in": "r²SCAN+U (U = 1 eV on Cr)", "before_relaxation": {"source": "a calculated one from the Alexandria database", "space_group": "P-3m1", "cell": {"a": 5.614, "c": 6.943}, "sites": [["Sr", "1a", 0, 0, 0], ["Sr", "2d", "1/3", "2/3", 0.3166], ["Cr", "2d", "1/3", "2/3", 0.8378], ["Zr", "1b", 0, 0, 0.5], ["O", "3e", 0.5, 0, 0], ["O", "6i", 0.1731, 0.8269, 0.6768]]}}, "values": {"formation_energy_eV_per_atom": -2.972, "energy_above_hull_meV_per_atom": 32, "band_gap_eV": 0.8, "gap_is_direct": true, "least_direct_gap_eV": 0.8, "density_g_per_cm3": 5.51, "volume_Å3_per_atom": 12.09, "magnetic_order": "antiferromagnetic", "kind_of_order_is_decided_in_this_method": true, "net_moment_μB_per_formula_unit": 0.0, "dimensions_of_bonding": 3, "is_polar": true, "nearest_neighbours_Å": {"Cr–O": 1.87, "Zr–O": 2.04, "Sr–O": 2.68}, "neighbours": {"Sr1 and Sr2": "12 O at 2.68 to 2.89 Å [SrO₁₂ cuboctahedron]", "Cr": "6 O at 1.87 to 2.02 Å [CrO₆ octahedron]", "Zr": "6 O (2 at 2.04, 2 at 2.06 and 2 at 2.07 Å) [ZrO₆ octahedron]", "O1 and O5": "2 Cr at 1.87 to 2.02 Å (177° apart) and 4 Sr at 2.68 to 2.82 Å", "O2, O3 and O4": "1 Cr at 1.87 to 1.92 Å, 1 Zr at 2.04 to 2.07 Å (Cr–O–Zr 178 to 179°) and 4 Sr at 2.71 to 2.89 Å"}, "shortest_distances_of_other_pairs_Å": {"Sr–Cr": 3.28, "Sr–Zr": 3.41, "Cr–Cr": 3.79, "Sr–Sr": 3.83, "Cr–Zr": 3.93}, "lowest_mixture_of_other_formulas": [{"formula": "Sr3Cr2O8", "space_group": "C2", "share_of_atoms": 0.433, "formation_energy_eV_per_atom": -2.668, "structure_is_from": "the Materials Project"}, {"formula": "SrZrO3", "space_group": "Pnma", "share_of_atoms": 0.333, "formation_energy_eV_per_atom": -3.681, "structure_is_from": "the Materials Project"}, {"formula": "SrCr2O4", "space_group": "Pmmn", "share_of_atoms": 0.233, "formation_energy_eV_per_atom": -2.66, "structure_is_from": "the Materials Project"}], "energy_above_that_mixture_meV_per_atom": 32}, "notes_on_the_results": {"notes": ["The crystal's relaxation began in space group P-3m1 with 15 atoms in the primitive cell, and didn't keep that symmetry.", "Through its 12 O, Sr1 shares faces with 6 Sr, 6 Cr and 2 Zr, and corners with 12 Sr. Through its 12 O, Sr2 shares faces with 6 Sr, 5 Cr and 3 Zr, and corners with 12 Sr. Through its 6 O, Cr shares faces with 8 Sr, and corners with 3 Cr (Cr–O–Cr 177°) and 3 Zr. Through its 6 O, Zr shares faces with 8 Sr, and corners with 6 Cr.", "The formation energy is relative to fcc Sr (ferromagnetic in r²SCAN, unlike the real metal; the moments lower that metal by about 8 meV per Sr atom), Cr's fitted energy, ω-Zr (not its usual form) and O₂'s fitted energy.", "Occupations of the d shells' natural orbitals, out of 1 for each spin, with U = 1 eV on Cr: Cr, majority 0.98, 0.95, 0.42, 0.38, 0.35 and minority 0.33, 0.31, 0.22, 0.17, 0.16.", "The electrons with a U may settle in several states, and this is the lowest that a search found in this cell. The orbitals with a U have less symmetry than the starting structure, and the atoms were free to follow.", "In our tests on oxides of tetravalent or pentavalent Cr, so narrow a gap in r²SCAN with a U was typically a quarter of HSE06's. So it may be several times too narrow, though the only one that we could set against measurement was too wide."]}, "run_times": {"relaxation_and_ground_state": ["The learned potential PET-OMat, first guess at the structure, which DFT may not use (15 atoms): 12 s on 4 vCPUs (AMD EPYC).", "r²SCAN+U single point, 14 runs (15 atoms): from 13 s (4×4×4 k-mesh, spin-polarised) to 59 s (48 k-points, spin-polarised) on 4 vCPUs (AMD EPYC), summing to 9.0 min.", "r²SCAN+U single point, 21 runs (spin-polarised): from 13 s (30 atoms, 18 k-points, light settings) to 65 s (30 atoms, 72 k-points, light settings) on 16 vCPUs, summing to 12 min.", "r²SCAN+U search for the lowest filling of the orbitals, 4 runs (spin-polarised, light settings): from 50 s (30 atoms, 8 k-points) to 6.1 min (15 atoms, 18 k-points) on 4 vCPUs (AMD EPYC), summing to 14 min.", "r²SCAN+U relaxation, 10 runs (spin-polarised): from 26 s (15 atoms, 120 k-points, 2 steps) to 3.0 min (30 atoms, 64 k-points, 9 steps) on 16 vCPUs (AMD EPYC), summing to 15 min.", "r²SCAN+U single point with band energies, 2 runs (30 atoms, 120 k-points, spin-polarised): 2.0 min (bands at 63 k-points) and 3.5 min (bands at 217 k-points) on 16 vCPUs (AMD EPYC).", "Together these used 10 vCPU-hours."]}}